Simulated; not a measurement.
{"formula": "Sc6IrAl5", "space_group": "Cmmm", "property": "Bader charges", "method": {"name": "r²SCAN, with Bader's analysis of the density", "program": "our DFT code", "known_error": "In our tests on over 100 crystals, our DFT code's and VASP's mean charges of an element differed by 0.01 e in the median, and by about 0.3 e at most, in perchlorates, where our DFT code's match a calculation with all the electrons."}, "notes": ["Sites are numbered by element in the order of the structure's list, and are given only where an element's atoms differ by 0.05 e or more.", "A Bader charge is not an oxidation state: in a salt it's usually smaller, and in an alloy it also counts how the atoms share the space.", "Our own script averages the atoms' charges, and gives any maximum of the density on a bond between two like atoms of a non-metal or metalloid to those atoms.", "Electrons between the atoms, as in an electride, count as an atom's unless the density has a maximum there.", "The values leave out spin–orbit coupling."], "values": {"mean_charges_e": {"Sc": 1.38, "Ir": -2.67, "Al": -1.12}, "charges_of_unlike_sites_e": {"Sc1": 1.42, "Sc2": 1.35, "Al1": -1.08, "Al2": -1.03, "Al3": -1.23}, "mean_basin_volumes_Å3": {"Sc": 11.8, "Ir": 31.4, "Al": 24.3}}, "structure": {"cell": {"a": 4.744, "b": 14.216, "c": 6.64}, "sites": [["Sc", "4k", 0, 0, 0.2454], ["Sc", "8n", 0, 0.3379, 0.2453], ["Ir", "2b", 0.5, 0, 0], ["Al", "2c", 0.5, 0, 0.5], ["Al", "4i", 0, 0.1684, 0], ["Al", "4j", 0, 0.1706, 0.5]], "relaxed_in": "r²SCAN", "starting_structure": "a calculated one from the Alexandria database"}, "ground_state": {"method": "r²SCAN", "program": "our DFT code", "energy_above_hull_meV_per_atom": 45, "magnetic_order": "none"}, "run_times": {"this_property": ["Our DFT code, r²SCAN single point with Bader charges (12 atoms, 384 k-points): 57 s on 4 vCPUs (AMD EPYC)."]}}